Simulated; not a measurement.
{"formula": "CsCrP2S7", "space_group": "C2", "property": "orbital make-up of the electronic states", "method": {"name": "r²SCAN, with Löwdin's projections of the states", "program": "our DFT code", "known_error": "In our tests on 61 crystals, our DFT code and VASP agreed within 0.05 eV on a centre and 1 point on a share nine times in ten, but another choice of orbitals often changes a share by 10 to 60% of itself, and typically moves a centre by 0.1 eV, or by 0.3 for an early metal's d and 0.7 for a metal's p."}, "notes": ["Our DFT code projects the states on free atoms' orbitals, made orthogonal by Löwdin's method, and our own script averages over energy, so counts and shares are approximate.", "A shell's centre is the mean energy of the middle 80% of its filled states, over all its element's atoms, and its marks are the means around their 10% and 90% points. Its count includes its share of the bonds, so a formally empty shell has one too.", "Energies are from the valence-band top, and states are counted down to −17 eV. A shell may have gaps between its marks, so its centre is a mean and needn't be a level. Weight in a distant band can pull a mark far out, and the centre too.", "The shares of the highest filled and the lowest empty state are means over any states that are degenerate with them. Those within 0.3 eV can differ, since a flatter band nearby can outweigh that state.", "The rest of the states lies in shells that aren't named, such as most elements' outer s, or in no orbital, as between the atoms. Most metals' empty p shells aren't projected on, so their neighbours' counts and shares take in part of that weight.", "The empty d shell of Cs isn't projected on, so the other atoms' shares take in part of that weight.", "These states are calculated without spin–orbit coupling, which would split Cs 5p.", "The remaining notes are on the crystal's structure and ground state.", "r²SCAN can choose the wrong magnetic order, or give one to a crystal that really has none."], "caution": "The crystal's structure or ground state is in some doubt; see the notes after the results.", "structure": {"cell": {"a": 8.635, "b": 9.656, "c": 6.95, "beta": 96.97}, "sites": [["Cs", "2a", 0, 0, 0], ["Cr", "2b", 0, 0.589, 0.5], ["P", "4c", 0.2007, 0.2411, 0.5715], ["S", "2b", 0, 0.1116, 0.5], ["S", "4c", 0.1419, 0.4149, 0.706], ["S", "4c", 0.1621, 0.618, 0.2425], ["S", "4c", 0.1805, 0.7591, 0.6606]], "relaxed_in": "r²SCAN", "starting_structure": "a measured one from the Crystallography Open Database"}, "values": {"filled_shells": {"Cs 5p": {"electrons_per_atom": 6.0, "centre_eV": -7.49, "lower_mark_eV": -7.7, "upper_mark_eV": -7.2}, "Cr 3d": {"electrons_per_atom": 4.7, "centre_eV": -1.75, "lower_mark_eV": -4.7, "upper_mark_eV": -0.2}, "P 3p": {"electrons_per_atom": 2.8, "centre_eV": null, "lower_mark_eV": null, "upper_mark_eV": -3.8}, "S 3p": {"electrons_per_atom": 4.6, "centre_eV": -2.46, "lower_mark_eV": -6.1, "upper_mark_eV": -0.5}}, "shares_within_0.3_eV_of_the_valence_band_top_percent": {"S 3p": 66, "Cr 3d": 30, "P 3p": 1, "the rest": 3}, "shares_within_0.3_eV_of_the_conduction_band_bottom_percent": {"Cr 3d": 51, "S 3p": 34, "P 3p": 4, "the rest": 11}, "shares_of_the_highest_filled_state_percent": {"S 3p": 76, "Cr 3d": 21, "the rest": 3}, "shares_of_the_lowest_empty_state_percent": {"Cr 3d": 53, "S 3p": 32, "P 3p": 5, "the rest": 10}}, "ground_state": {"method": "r²SCAN", "program": "our DFT code", "energy_above_hull_meV_per_atom": 0, "magnetic_order": "antiferromagnetic"}, "notes_on_the_results": {"notes": ["Part of P 3p lies far down, among the s bands, which pull its lower mark down to −13.1 eV, and can pull its centre too, which comes out at −7.70 eV, so neither is given as a value.", "The highest energy at which Cs 5p holds most of the states is −7.29 eV, with no empty range between that and the next filled states.", "The remaining notes are on the crystal's structure and ground state.", "Without a U, the gap in r²SCAN of a compound with moments on an open d shell can be several times too narrow."]}, "run_times": {"this_property": ["Our DFT code, r²SCAN single point with density of states (22 atoms, 36 k-points, 336-point k-mesh for the density of states, spin-polarised): 98 s on 16 vCPUs (AMD EPYC)."]}}